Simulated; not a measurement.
{"formula": "NaNpGeO5", "space_group": "C2/c", "property": "relaxed structure and formation energy", "method": {"name": "r²SCAN+U (U = 1 eV on Np)", "program": "dft", "known_error": "On 18 oxides and halides of Np and Pu in our tests, each left out of the fit of its elements' energies, it missed measured formation enthalpies by 0.04 eV per atom on average, but, partly against estimated enthalpies, it put some halides 0.05 to 0.27 too low."}, "notes": ["A learned potential took the relaxation's first steps, and DFT finished it. No distortion of lower symmetry was looked for, except any that an order of spins or orbitals brings, so the crystal may be unstable against one.", "The values with spin–orbit coupling rest on a further run, with no atom moved and the spins started along c. All the others leave it out.", "The hull is built from a list of measured and predicted phases of these elements, in the same method. Most of those were relaxed by a learned potential and then loosely by DFT, which in a few left the potential's cell as it was.", "The energies of the metals with a U, and of O₂, F₂ and Cl₂, each have a shift that is fitted to measured formation enthalpies.", "A label such as O1 counts that element's sites, in the structure's order.", "The formation energy is relative to bcc Na, Np's fitted energy, diamond Ge and O₂'s fitted energy.", "Our list of phases has no other structure of this formula, so none was compared.", "The moments on neptunium are the spins alone, without the orbital moment, which opposes the spin and is usually as large or larger. The real moments on neptunium, and their order, may be quite different, or they may vanish.", "Neptunium has no stable isotope, so this crystal is radioactive.", "Its gap is called direct or indirect in the zone of the magnetic cell, which is twice as large as the crystal's primitive cell and folds its bands.", "The formation energy isn't corrected for spin–orbit coupling.", "In our tests on NpO₂ and PuO₂, the gap in r²SCAN+U was 0.9 to 1.4 eV too narrow (against the measured gaps in McCleskey et al., J. Appl. Phys. 113, 013515, 2013).", "With spin–orbit coupling a gap in r²SCAN+U is usually too narrow, so it needn't be nearer the real one than the gap without.", "r²SCAN+U can choose the wrong magnetic order, or give one to a crystal that really has none."], "caution": "Some of these results are doubtful; see the notes after them.", "values": {"formation_energy_eV_per_atom": -2.525, "energy_above_hull_meV_per_atom": 50, "band_gap_eV": 1.9, "gap_is_direct": true, "least_direct_gap_eV": 1.9, "density_g_per_cm3": 5.88, "volume_Å3_per_atom": 14.57, "magnetic_order": "antiferromagnetic", "kind_of_order_is_decided_in_this_method": true, "net_moment_μB_per_formula_unit": 0.0, "band_gap_with_spin_orbit_eV": 1.47, "dimensions_of_bonding": 3, "is_polar": false, "nearest_neighbours_Å": {"Ge–O": 1.75, "Np–O": 2.08, "Na–O": 2.37}, "neighbours": {"Na": "7 O (5 at 2.37 to 2.55 and 2 at 2.97 Å) [2 more O at 3.51 Å]", "Np": "6 O (2 at 2.08, 2 at 2.13 and 2 at 2.21 Å) [NpO₆ octahedron]", "Ge": "4 O (2 at 1.75 and 2 at 1.76 Å) [GeO₄ tetrahedron, angles 103 to 113°]", "O1": "2 Np at 2.08 Å (139° apart) and 1 Na at 2.37 Å", "O2": "1 Ge at 1.75 Å, 1 Np at 2.21 Å and 2 Na at 2.53 and 2.97 Å", "O3": "1 Ge at 1.76 Å, 1 Np at 2.13 Å and 1 Na at 2.55 Å"}, "shortest_distances_of_other_pairs_Å": {"Na–Ge": 3.25, "Np–Ge": 3.55, "Na–Np": 3.6, "Np–Np": 3.9}, "lowest_mixture_of_other_formulas": [{"formula": "Na2NpGeO6", "space_group": "P4_2/m", "share_of_atoms": 0.625, "formation_energy_eV_per_atom": -2.446, "structure_is_by_analogy": true}, {"formula": "NpO2", "space_group": "Fm-3m", "share_of_atoms": 0.188, "formation_energy_eV_per_atom": -3.662, "structure_is_from": "the Materials Project"}, {"formula": "GeO2", "space_group": "P4_2/mnm", "share_of_atoms": 0.188, "formation_energy_eV_per_atom": -1.917, "structure_is_from": "the Materials Project"}], "energy_above_that_mixture_meV_per_atom": 50}, "structure": {"cell": {"a": 6.991, "b": 9.326, "c": 7.803, "beta": 113.63}, "sites": [["Na", "4e", 0, 0.3327, 0.25], ["Np", "4a", 0, 0, 0], ["Ge", "4e", 0, 0.6816, 0.25], ["O", "4e", 0, 0.0782, 0.25], ["O", "8f", 0.1109, 0.211, 0.6297], ["O", "8f", 0.1815, 0.4365, 0.9091]], "relaxed_in": "r²SCAN+U (U = 1 eV on Np)", "before_relaxation": {"source": "a calculated one from the Alexandria database", "space_group": "C2/c", "cell": {"a": 7.202, "b": 9.362, "c": 7.886, "beta": 114.47}, "sites": [["Na", "4e", 0, 0.3307, 0.25], ["Np", "4a", 0, 0, 0], ["Ge", "4e", 0, 0.6796, 0.25], ["O", "4e", 0, 0.0752, 0.25], ["O", "8f", 0.0998, 0.2116, 0.6225], ["O", "8f", 0.1854, 0.4393, 0.9045]]}}, "notes_on_the_results": {"notes": ["Through its 7 O, Na shares edges with 2 Na, 4 Np and 1 Ge, and corners with 4 Ge. Through its 6 O, Np shares edges with 4 Na, and corners with 2 Np (Np–O–Np 139°) and 4 Ge. Through its 4 O, Ge shares an edge with 1 Na, and corners with 4 Na and 4 Np.", "Occupations of the f shells' natural orbitals, out of 1 for each spin, with U = 1 eV on Np: Np, majority 1.00, 0.99, 0.33, 0.24, 0.17, 0.11, 0.09 and minority 0.19, 0.17, 0.15, 0.09, 0.08, 0.04, 0.00. These 5f orbitals are found without spin–orbit coupling, which would mix them, so the real states are combinations of them.", "The electrons with a U may settle in several states, and this is the lowest that a search found in this cell.", "Its band edges weren't searched for again with spin–orbit coupling, so its gap with that may be too wide."]}, "run_times": {"relaxation_and_ground_state": ["The learned potential PET-OMat, first guess at the structure, which DFT may not use (16 atoms): 10 s on 4 vCPUs (AMD EPYC).", "r²SCAN+U single point, 11 runs: from 12 s (16 atoms, 30 k-points, light settings) to 1.8 min (32 atoms, 16 k-points, spin-polarised, light settings) on 4 vCPUs (Intel Xeon), summing to 10 min.", "r²SCAN+U single point, 9 runs (spin-polarised): from 35 s (32 atoms, 24 k-points, light settings) to 4.9 min (32 atoms, 96 k-points) on 16 vCPUs (Intel Xeon), summing to 12 min.", "r²SCAN+U search for the lowest filling of the orbitals, 2 runs (spin-polarised, light settings): 28 s (16 atoms, 12 k-points) and 1.9 min (32 atoms, 8 k-points) on 4 vCPUs (Intel Xeon).", "r²SCAN+U relaxation, 2 runs (spin-polarised): 97 s (16 atoms, 45 k-points, 9 steps) and 16 min (32 atoms, 96 k-points, 6 steps) on 16 vCPUs (Intel Xeon).", "r²SCAN+U single point with band energies, 3 runs (32 atoms, spin-polarised): from 49 s (18 k-points, bands at 11 k-points) to 4.5 min (96 k-points, bands at 38 k-points) on 16 vCPUs (Intel Xeon), summing to 9.0 min.", "r²SCAN+U+SOC single point with band energies (32 atoms, 18 k-points, bands at 11 k-points): 16 min on 16 vCPUs (Intel Xeon).", "Together these used 15 vCPU-hours."]}}